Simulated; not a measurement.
{"formula": "TaAl7", "space_group": "Fm-3m", "property": "plasma frequency and Fermi velocity", "method": {"name": "r²SCAN", "program": "The DFT code and BoltzTraP2 26.3.1", "known_error": "In our tests on 28 metals, its plasma frequencies missed the measured ones by 13% in the median and were mostly too high, most of all in the magnets Fe and FeSn, at 1.7 and 2.6 times the measured."}, "notes": ["BoltzTraP2 interpolated the bands from 2456 irreducible k-points. The sums over the Fermi surface are at 300 K, without spin–orbit coupling. The plasma frequency is Drude's, unscreened. All electrons are taken to have one mean free path λ, which isn't calculated. Correlations that make electrons heavier are left out."], "structure": {"cell": {"a": 7.998}, "sites": [["Ta", "4a", 0, 0, 0], ["Al", "4b", 0.5, 0.5, 0.5], ["Al", "24d", 0, 0.25, 0.25]], "relaxed_in": "r²SCAN", "starting_structure": "a calculated one from the Alexandria database"}, "values": {"plasma_frequency_eV": 5.26, "rms_fermi_velocity_1e5_m_per_s": 5.44, "resistivity_times_mean_free_path_1e-16_ohm_m2": 11.5}, "ground_state": {"method": "r²SCAN", "program": "dft", "energy_above_hull_meV_per_atom": 124, "magnetic_order": "none"}, "notes_on_the_results": {"notes": ["On their own k-mesh, these sums have 0.57 states per eV and atom at the Fermi level."]}, "run_times": {"this_property": ["r²SCAN single point with band energies, 3 runs (8 atoms, 7×7×7 k-mesh): from 7 s (bands at 145 k-points) to 13 s (bands at 72 k-points) on 4 vCPUs (Intel Xeon), summing to 30 s.", "r²SCAN single point with band energies, 8 runs (8 atoms, 7×7×7 k-mesh): from 5 s (bands at 320 k-points) to 13 s (bands at 2,456 k-points) on 16 vCPUs, summing to 57 s.", "BoltzTraP2, band interpolation and Boltzmann transport, 6 runs (8 atoms, 6 bands): from 12 s (145 irreducible k-points) to 97 s (2,456 irreducible k-points) on 4 vCPUs (AMD EPYC), summing to 3.1 min.", "Together these used 29 vCPU-minutes."]}}